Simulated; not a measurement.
{"formula": "RbVBr3", "space_group": "P6_3/mmc", "property": "effective masses", "method": {"name": "r²SCAN+U+rVV10 without spin–orbit coupling or phonons, as the bare bands' conductivity masses, averaged over each edge's carriers at 300 K", "program": "The DFT code and BoltzTraP2 26.3.1"}, "notes": ["A carrier's mass is the harmonic mean over directions.", "The distance to the next band is the least at one k-point, among the states within 0.1 eV of the edge.", "The masses are averaged over magnetic domains.", "The moments are held in their order, which a real crystal may have lost at 300 K. Another order, even of nearly the same energy, can halve or double a heavy mass.", "These masses can depend strongly on the U, and with the same U two codes differed by a quarter in one of our tests. Real carriers in such a crystal may hop as small polarons, which are left out.", "The remaining notes are on the crystal's structure and ground state.", "In our tests on five chlorides and bromides, the gap in r²SCAN with a U was up to 1.5 eV too narrow.", "r²SCAN+U+rVV10 can choose the wrong magnetic order, or give one to a crystal that really has none."], "caution": "Some of these results are doubtful; see the notes after them.", "values": {"electron_mass_mₑ": 4.8, "electron_masses_by_direction_mₑ": {"in the ab plane": 3.8, "along c": 9.9}, "electron_density_of_states_mass_mₑ": 10, "effective_density_of_conduction_states_at_300_K_per_cm3": 8.1e+20, "distance_to_the_next_conduction_band_of_its_spin_eV": 0.0, "hole_mass_mₑ": 6.5, "hole_masses_by_direction_mₑ": {"in the ab plane": 7.9, "along c": 4.9}, "hole_density_of_states_mass_mₑ": 11, "effective_density_of_valence_states_at_300_K_per_cm3": 9.6e+20, "distance_to_the_next_valence_band_of_its_spin_eV": 0.0}, "structure": {"cell": {"a": 7.388, "c": 6.256}, "sites": [["Rb", "2c", "1/3", "2/3", 0.25], ["V", "2a", 0, 0, 0], ["Br", "6h", 0.8343, 0.6686, 0.25]], "relaxed_in": "r²SCAN+U+rVV10 (U = 1 eV on V)", "starting_structure": "a measured one from the Crystallography Open Database"}, "ground_state": {"method": "r²SCAN+U+rVV10", "program": "dft", "energy_above_hull_meV_per_atom": 0, "magnetic_order": "antiferromagnetic"}, "notes_on_the_results": {"notes": ["The magnetic cell is twice as large as the crystal's primitive cell. That folds the bands, so the next band can be the same one, brought from another wavevector."], "on_the_method": {"known_error": "We have no test on magnets or on bands as narrow as its electrons' and holes', whose masses depend strongly on the functional and the U, and whose real carriers often hop as small polarons."}}, "run_times": {"this_property": ["r²SCAN+U+rVV10 single point with band energies, 6 runs (20 atoms, 90 k-points, spin-polarised): from 18 s (bands at 1 k-point) to 1.7 min (bands at 320 k-points) on 16 vCPUs (AMD EPYC), summing to 5.8 min.", "BoltzTraP2, band interpolation and Boltzmann transport (20 atoms, 20 bands, 411 irreducible k-points): 5 s on 4 vCPUs (AMD EPYC).", "Together these used 92 vCPU-minutes."]}}